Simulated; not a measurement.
{"formula": "PtBr", "space_group": "R-3m", "property": "band gap", "method": {"name": "HSE06, without phonons or spin–orbit coupling, but for the values that name the coupling", "program": "dft", "known_error": "In our tests on nine compounds of Pd, Pt or Ir without moments, none an oxide, fluoride or chloride, HSE06 missed the measured gap by 0.3 eV on average, either way."}, "notes": ["HSE06's band edges were sought on its k-mesh, at points where the ground state's bands lie at or near their edges, and where its own levels pointed to a narrower gap. So a place that symmetry doesn't fix is usually taken from those bands, and is only rough.", "The change that spin–orbit coupling makes to the gap is from HSE06 made self-consistent with it.", "Coordinates of k are in the reciprocal axes of the conventional cell."], "structure": {"cell": {"a": 3.694, "c": 22.352}, "sites": [["Pt", "6c", 0, 0, 0.1342], ["Br", "6c", 0, 0, 0.4025]], "relaxed_in": "r²SCAN+rVV10", "starting_structure": "a calculated one from the Alexandria database"}, "values": {"band_gap_eV": 1.06, "gap_type": "indirect", "valence_top_at": "zone-boundary point k = (0, 0, 1.5)", "conduction_bottom_at": "near k = (0.21, 0.21, 1.5)", "least_direct_gap_eV": 1.33, "least_direct_gap_at": "zone-boundary point k = (0, 0, 1.5)", "band_gap_with_spin_orbit_eV": 1.1, "least_direct_gap_with_spin_orbit_eV": 1.3}, "ground_state": {"method": "r²SCAN+rVV10", "program": "dft", "energy_above_hull_meV_per_atom": 0, "band_gap_eV": 0.79, "band_gap_with_spin_orbit_eV": 0.79, "magnetic_order": "none"}, "run_times": {"this_property": ["HSE06 single point with band energies, 2 runs (4 atoms, bands at 2 k-points): 7 s (49 k-points) and 20 s (200 k-points) on 16 vCPUs (AMD EPYC).", "HSE06 single point (4 atoms, 200 k-points): 11 s on 16 vCPUs (AMD EPYC).", "HSE06+SOC single point with band energies (4 atoms, 49 k-points, bands at 2 k-points): 36 s on 16 vCPUs (AMD EPYC).", "Together these used 20 vCPU-minutes."]}}